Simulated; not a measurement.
{"formula": "Cd4Te3Se", "space_group": "Pmm2", "property": "point defect", "of": {"defect": "Mn on Cd's site", "site": ["Cd", "1a", 0, 0, 0]}, "method": {"name": "HSE06 supercell at one k-point, with the atoms held where r²SCAN+rVV10 left them after a search in PBEsol, and corrected for its size", "program": "VASP 6.6.1, with our DFT code for the band gap and the permittivities, and pydefect 0.10.1 for the correction", "known_error": "Twelve levels of V to Ni in five semiconductors, none an oxide or halide, lay 0.2 eV too near the valence band on average and up to 0.75."}, "notes": ["Charges from +3 to −1 were calculated, in a supercell of 48 atoms whose images lie 11.1 Å apart. There, at one mean-value k-point, away from Γ, VASP relaxed 29 defect structures with PBEsol, and then, with r²SCAN+rVV10, the best at each charge that the defect held. A relaxation stops, often at its first step in the second functional, once it is predicted to gain under 4 meV more in the first or 8 meV in the second, and that gain is counted. One that runs out of steps may have up to 50 meV left. The size correction (after Kumagai and Oba) uses a static permittivity of 10.4 to 10.5 by axis. Of three sites it is on the one that is lowest at a charge of +3, by 0.08 and 0.12 eV in PBEsol. Its other charges were started only there, and on another site its levels may differ.", "Where Mn has a partly filled d or f shell, its levels are less sure, since its structures and spins come from semilocal functionals, and a hybrid too can misplace such a shell.", "Only the nearest neighbours are listed, so longer bonds may be left out.", "The remaining notes are on the crystal's structure and ground state.", "Without spin–orbit coupling, a narrow gap in r²SCAN+rVV10 of a compound of Sb, Te, Hg or Tl can be too wide as well as too narrow.", "With spin–orbit coupling a gap in r²SCAN+rVV10 is usually too narrow, so it needn't be nearer the real one than the gap without."], "structure": {"cell": {"a": 4.538, "b": 9.084, "c": 6.394}, "sites": [["Cd", "1a", 0, 0, 0], ["Cd", "1b", 0, 0.5, 0.0353], ["Cd", "2h", 0.5, 0.2618, 0.5], ["Te", "1c", 0.5, 0, 0.2603], ["Te", "2g", 0, 0.2581, 0.7595], ["Se", "1d", 0.5, 0.5, 0.2581]], "relaxed_in": "r²SCAN+rVV10", "starting_structure": "a calculated one from the Materials Project"}, "values": {"host_band_gap_eV": 1.39, "stable_charges": [0], "transition_levels": []}, "ground_state": {"method": "r²SCAN+rVV10", "program": "our DFT code", "energy_above_hull_meV_per_atom": 8, "magnetic_order": "none"}, "notes_on_the_results": {"notes": ["VASP then ran HSE06 on three of the defect's structures and on the perfect cell, with the atoms held. Those are the states that were stable in r²SCAN or might become so, with any other spin that lay lowest in PBEsol but that neither of the two could hold, and the hybrid hasn't tested any other charge. The valence-band top is the perfect cell's highest level, moved by r²SCAN's step from its k-point to the true top, and the gap of 1.4 eV is HSE06's by our DFT code. These values leave out spin–orbit coupling, which narrows the ground state's gap by 0.21 eV.", "The defect is neutral at every Fermi level, with no level found in the gap. No positive state was found to be stable in the gap (though the crossing (+1/0) lies only 0.19 eV inside the valence band). No negative state was found to be stable in the gap.", "Counting from the valence-band top, the study from r²SCAN+rVV10's energies, in the same gap, has no level in the gap.", "At a charge of 0, with five unpaired electrons and 98% of the atoms' spin on one Mn, it has 4 Te at 2.72 Å, where Cd had 4 Te at 2.81 Å.", "In HSE06 some of the charge is in a band at a charge of −1, so that state is left out."]}, "run_times": {"this_property": ["Our DFT code, r²SCAN single point, 2 runs (8 atoms): 12 s (36 k-points) and 19 s (140 k-points) on 4 vCPUs.", "Our DFT code, r²SCAN single point with band energies, 3 runs (8 atoms): from 8 s (36 k-points, bands at 4 k-points) to 22 s (36 k-points, bands at 78 k-points) on 4 vCPUs, summing to 50 s.", "Our DFT code, HSE06 single point with band energies (8 atoms, 72 k-points, bands at 1 k-point): 98 s on 16 vCPUs (AMD EPYC).", "Our DFT code, r²SCAN DFPT Γ-point phonons, permittivity and Born charges with their ground state (8 atoms, 96 k-points, 350-point k-mesh for the density and further k-points of its own for the field's response): 18 min on 4 vCPUs (Intel Xeon 6975P-C).", "pydefect, finite-size charge corrections, 32 runs: 2 to 3 s each on 4 vCPUs, summing to 71 s.", "Its runs, timed or not, include those on the perfect crystal, and the semilocal search for the defect's structures."]}}